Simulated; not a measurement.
{"formula": "Ti8Ni3Ru", "space_group": "P4/mmm", "property": "electric field gradients and quadrupole couplings", "method": {"name": "r²SCAN", "program": "our DFT code", "known_error": "In our tests on 74 crystals, 83 quadrupole couplings of various elements lay typically 10% from the measured ones, and within 25% four times in five, though small ones can be far off."}, "notes": ["The gradients are for atoms at rest. Vzz is the tensor's principal value of largest size. A coupling is the size of eQVzz/h, for the isotope's tabulated quadrupole moment Q (Stone, IAEA, INDC(NDS)-0833, 2021). A site's number counts its element's sites in the structure's order."], "caution": "Some of these results are doubtful; see the notes after them.", "structure": {"cell": {"a": 3.021, "c": 19.228}, "sites": [["Ti", "2g", 0, 0, 0.1706], ["Ti", "2g", 0, 0, 0.3269], ["Ti", "2h", 0.5, 0.5, 0.0783], ["Ti", "2h", 0.5, 0.5, 0.4201], ["Ni", "1a", 0, 0, 0], ["Ni", "2h", 0.5, 0.5, 0.2489], ["Ru", "1b", 0, 0, 0.5]], "relaxed_in": "r²SCAN", "starting_structure": "a calculated one, made by putting other elements into a structure from the Materials Project or the Crystallography Open Database and relaxing it with the learned potential PET-OMat"}, "values": {"sites": {"Ti1": {"Vzz_1e21_V_per_m2": 1.74, "asymmetry": 0.0, "Vzz_axis": "along c", "isotope": "49Ti", "quadrupole_coupling_size_MHz": 10.4, "highest_NQR_line_MHz": 2.23}, "Ti2": {"Vzz_1e21_V_per_m2": 1.84, "asymmetry": 0.0, "Vzz_axis": "along c", "isotope": "49Ti", "quadrupole_coupling_size_MHz": 11.0, "highest_NQR_line_MHz": 2.35}, "Ti3": {"Vzz_1e21_V_per_m2": 1.82, "asymmetry": 0.0, "Vzz_axis": "along c", "isotope": "49Ti", "quadrupole_coupling_size_MHz": 10.9, "highest_NQR_line_MHz": 2.33}, "Ti4": {"Vzz_1e21_V_per_m2": 1.45, "asymmetry": 0.0, "Vzz_axis": "along c", "isotope": "49Ti", "quadrupole_coupling_size_MHz": 8.68, "highest_NQR_line_MHz": 1.86}, "Ni1": {"Vzz_1e21_V_per_m2": -1.91, "asymmetry": 0.0, "isotope": "61Ni", "quadrupole_coupling_size_MHz": 7.47, "highest_NQR_line_MHz": 3.74}, "Ni2": {"Vzz_1e21_V_per_m2": -1.48, "asymmetry": 0.0, "isotope": "61Ni", "quadrupole_coupling_size_MHz": 5.81, "highest_NQR_line_MHz": 2.91}, "Ru": {"Vzz_1e21_V_per_m2": 1.43, "asymmetry": 0.0, "isotope": "101Ru", "quadrupole_coupling_size_MHz": 15.9, "highest_NQR_line_MHz": 4.78}}}, "ground_state": {"method": "r²SCAN", "program": "our DFT code", "energy_above_hull_meV_per_atom": 10, "magnetic_order": "none"}, "notes_on_the_results": {"notes": ["The gradient at Ni1 and Ni2 is less sure than the known error says. In our repeats of gradients over 0.3 × 10²¹ V/m² that passed our other checks, our DFT code's and VASP's sizes differed by over a quarter at 17 of 48 sites of Ni and 12 of 44 of Ir, against 4% of all others.", "At Ni1, Ni2 and Ru, a coarser mesh of k-points may change the gradient by up to a quarter, or by 0.04 × 10²¹ V/m² where it is small."]}, "run_times": {"this_property": ["Our DFT code, r²SCAN single point with electric field gradients (12 atoms, 1,156 k-points): 17 s on 16 vCPUs (AMD EPYC).", "Our DFT code, r²SCAN single point with electric field gradients (12 atoms, 512 k-points): 35 s on 4 vCPUs (AMD EPYC).", "Together these used 6.9 vCPU-minutes."]}}